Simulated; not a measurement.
{"material": "amorphous Al₀.₆Zr₀.₄O₁.₇ on Ge", "family": "amorphous insulators on silicon, germanium and other cubic channels", "design": {"channel": "Ge", "host": "Al", "guest": "Zr", "share": 0.4, "nitrogen": 0}, "what": "one cell of amorphous Al₀.₆Zr₀.₄O₁.₇", "formula": "Al24Zr16O68", "method": "Quenched from the melt with the learned potential PET-MAD, which also gave the vibrations, and relaxed with its cell in r²SCAN (our DFT code). The gap with vibrations is from one snapshot, so its difference from the gap at rest is noisy. A gap is at Γ. It passes over one filled level for every 20 anions, and up to as many empty ones that are spread over fewer than ten atoms. The optical permittivity is from r²SCAN in VASP.", "check_against_measurements": {"summary": "This method failed its check, against internal photoemission from one group on 12 channels and photoemission from seven groups on silicon. Between channels, a change in the insulator's conduction edge over the channel's valence edge was 0.68 eV off (root mean square), where 0.5 was allowed and predicting no change gives 0.70. A change of insulator was 0.69 eV off for electrons, against 0.64, and 0.87 for holes, against 0.92. Without silica, both were about twice as far off as predicting no change. Against internal photoemission, the conduction edges of insulators other than silica lay 0.5 eV too low on silicon, on average, and 0.5 eV too high on germanium. Barriers for holes were 0.7 eV too high on average, and Al₂O₃'s and HfO₂'s on silicon 0.9 to 2.3 eV too high. Nine of the alloy channels weren't compared, SiGe among them. The channel's gap, which the barrier for electrons subtracts, is unchecked, as are the density, the permittivity and the bonds.", "properties": {}}, "caveats": ["By our own rule, a cell is partly crystallised if its cations' strongest Bragg peak is over half a perfect crystal's. Glassy ones have 0.15 to 0.4 of it, and some lie between.", "The hybrid's gaps of these glasses can miss those of real films by about 2 eV either way. Silica's is 9.9 eV against a measured 8.9 (Afanas'ev and Stesmans, 2000)."], "quench_ps": 14.1, "partly_crystallised": false, "density_g_cm3": 4.094, "optical_permittivity_zz": 3.434, "gap_ev": {"r2scan": 4.338, "hse06": 5.455, "dielectric_dependent_pbe0": 6.63, "dielectric_dependent_pbe0_with_vibrations": 6.366}, "cations": {"Al": {"anions_around": 4.75, "median_bond_angstrom": 1.817}, "Zr": {"anions_around": 6.25, "median_bond_angstrom": 2.122}}, "largest_force_left_ev_angstrom": 0.028, "structure_from_learned_potential": {"lattice_angstrom": [[10.938, 0.0, 0.0], [0.0, 10.938, 0.0], [0.0, 0.0, 10.938]], "sites_fractional": [["O", 0.2629, 0.5211, 0.9712], ["O", 0.3994, 0.4915, 0.3158], ["Al", 0.2672, 0.3947, 0.3163], ["O", 0.3641, 0.2821, 0.8583], ["O", 0.4833, 0.7659, 0.3326], ["O", 0.0586, 0.8599, 0.4553], ["O", 0.5185, 0.9564, 0.1949], ["O", 0.684, 0.3216, 0.1571], ["O", 0.4913, 0.2191, 0.2607], ["Al", 0.0625, 0.7895, 0.719], ["O", 0.8165, 0.8988, 0.433], ["Zr", 0.155, 0.6779, 0.9566], ["O", 0.5986, 0.7181, 0.0367], ["Zr", 0.1271, 0.0271, 0.0563], ["O", 0.5259, 0.4504, 0.9892], ["Zr", 0.6843, 0.435, 0.8828], ["O", 0.1427, 0.197, 0.1274], ["Zr", 0.5261, 0.407, 0.1772], ["Zr", 0.879, 0.2965, 0.5521], ["O", 0.9091, 0.7433, 0.6422], ["O", 0.1941, 0.0615, 0.8875], ["O", 0.6761, 0.0836, 0.3274], ["Zr", 0.3285, 0.6855, 0.6503], ["Al", 0.529, 0.7885, 0.1772], ["Zr", 0.5924, 0.444, 0.5617], ["Al", 0.6192, 0.1883, 0.4476], ["O", 0.2161, 0.793, 0.8169], ["O", 0.6406, 0.2513, 0.8516], ["Zr", 0.4908, 0.1413, 0.8728], ["O", 0.711, 0.3292, 0.4068], ["Al", 0.8368, 0.1263, 0.0705], ["Al", 0.555, 0.8949, 0.6984], ["Zr", 0.1588, 0.3794, 0.049], ["Al", 0.4021, 0.9637, 0.0778], ["Al", 0.5916, 0.1092, 0.1828], ["O", 0.6039, 0.8145, 0.8299], ["O", 0.0138, 0.4394, 0.6305], ["O", 0.9744, 0.3356, 0.0331], ["O", 0.2607, 0.2281, 0.3445], ["Al", 0.9486, 0.8851, 0.3396], ["O", 0.7635, 0.5324, 0.0283], ["O", 0.397, 0.8591, 0.6758], ["Zr", 0.6208, 0.914, 0.388], ["Al", 0.1259, 0.7119, 0.4631], ["O", 0.4477, 0.1294, 0.0546], ["O", 0.1153, 0.9425, 0.6847], ["O", 0.0172, 0.6263, 0.3931], ["Al", 0.7091, 0.7243, 0.9114], ["Al", 0.2777, 0.9468, 0.7795], ["O", 0.2865, 0.6932, 0.456], ["Al", 0.9398, 0.8423, 0.0789], ["O", 0.5117, 0.0566, 0.4832], ["O", 0.6435, 0.8477, 0.5718], ["Al", 0.962, 0.2887, 0.8673], ["O", 0.4109, 0.9431, 0.9088], ["O", 0.8751, 0.4275, 0.8485], ["O", 0.4868, 0.5946, 0.5391], ["O", 0.222, 0.2627, 0.6337], ["Zr", 0.3941, 0.4698, 0.8482], ["Al", 0.4212, 0.6334, 0.3926], ["O", 0.0461, 0.5581, 0.0439], ["O", 0.1248, 0.3004, 0.867], ["O", 0.7762, 0.4566, 0.6047], ["O", 0.4157, 0.6579, 0.8313], ["O", 0.1289, 0.423, 0.23], ["O", 0.0202, 0.6699, 0.8295], ["Al", 0.0967, 0.9989, 0.5342], ["Al", 0.3381, 0.1838, 0.1944], ["O", 0.6833, 0.8046, 0.2448], ["O", 0.8319, 0.7596, 0.0031], ["O", 0.347, 0.0929, 0.7224], ["O", 0.8793, 0.4881, 0.2251], ["O", 0.5535, 0.4484, 0.7406], ["Al", 0.4725, 0.7781, 0.9278], ["O", 0.1803, 0.443, 0.4472], ["Al", 0.9103, 0.4759, 0.0585], ["Al", 0.8076, 0.8577, 0.5901], ["O", 0.9243, 0.2282, 0.7138], ["Al", 0.0269, 0.4817, 0.34], ["O", 0.1007, 0.8302, 0.0477], ["Al", 0.8036, 0.3366, 0.2688], ["O", 0.3306, 0.3434, 0.1448], ["O", 0.7304, 0.1837, 0.5817], ["O", 0.2803, 0.0219, 0.1633], ["O", 0.9393, 0.9996, 0.0547], ["Zr", 0.3525, 0.1496, 0.5286], ["O", 0.5915, 0.0426, 0.7506], ["O", 0.8862, 0.2027, 0.2111], ["Zr", 0.7608, 0.6541, 0.1781], ["O", 0.9519, 0.3416, 0.3836], ["O", 0.8644, 0.1699, 0.9175], ["O", 0.9172, 0.7795, 0.2234], ["O", 0.6205, 0.5555, 0.2433], ["Zr", 0.8996, 0.5646, 0.7128], ["O", 0.2833, 0.5003, 0.6948], ["O", 0.244, 0.0245, 0.4845], ["Al", 0.2326, 0.2042, 0.7897], ["O", 0.0068, 0.1292, 0.4861], ["O", 0.5013, 0.2927, 0.5211], ["Al", 0.1731, 0.4146, 0.604], ["O", 0.1431, 0.6896, 0.6216], ["O", 0.8338, 0.9619, 0.7065], ["O", 0.3921, 0.7943, 0.0759], ["Zr", 0.7699, 0.1178, 0.7584], ["O", 0.735, 0.6075, 0.8024], ["O", 0.0341, 0.0071, 0.267], ["Zr", 0.0507, 0.1808, 0.3083], ["O", 0.688, 0.0791, 0.0613]]}, "structure_after_r2scan": {"lattice_angstrom": [[10.808, -0.162, -0.339], [-0.162, 10.976, -0.196], [-0.339, -0.196, 10.94]], "sites_fractional": [["O", 0.273, 0.524, 0.9832], ["O", 0.4056, 0.4864, 0.3259], ["Al", 0.2694, 0.3917, 0.3309], ["O", 0.3787, 0.279, 0.8648], ["O", 0.4753, 0.7631, 0.3198], ["O", 0.0562, 0.8595, 0.4589], ["O", 0.5242, 0.952, 0.1851], ["O", 0.6701, 0.2997, 0.1566], ["O", 0.4948, 0.2149, 0.2769], ["Al", 0.0713, 0.7916, 0.7281], ["O", 0.8132, 0.8995, 0.4377], ["Zr", 0.1747, 0.6894, 0.973], ["O", 0.5914, 0.7191, 0.0286], ["Zr", 0.1212, 0.0316, 0.044], ["O", 0.5322, 0.4481, 0.9889], ["Zr", 0.6844, 0.4392, 0.8752], ["O", 0.1354, 0.194, 0.13], ["Zr", 0.5247, 0.404, 0.1767], ["Zr", 0.8718, 0.2987, 0.5441], ["O", 0.9102, 0.745, 0.6483], ["O", 0.2008, 0.0697, 0.8888], ["O", 0.6804, 0.0834, 0.319], ["Zr", 0.3357, 0.6739, 0.6449], ["Al", 0.5246, 0.7835, 0.1689], ["Zr", 0.5836, 0.4493, 0.5634], ["Al", 0.607, 0.1932, 0.4261], ["O", 0.2094, 0.8148, 0.8418], ["O", 0.6512, 0.2564, 0.8436], ["Zr", 0.5105, 0.1397, 0.8876], ["O", 0.7135, 0.3293, 0.398], ["Al", 0.833, 0.1184, 0.054], ["Al", 0.554, 0.8933, 0.6948], ["Zr", 0.1645, 0.3861, 0.056], ["Al", 0.3985, 0.9649, 0.0755], ["Al", 0.5951, 0.1211, 0.1734], ["O", 0.6023, 0.8134, 0.8252], ["O", 0.0098, 0.4411, 0.6288], ["O", 0.9807, 0.3422, 0.0325], ["O", 0.2596, 0.2273, 0.3455], ["Al", 0.941, 0.887, 0.3461], ["O", 0.764, 0.5285, 0.0294], ["O", 0.3914, 0.8543, 0.68], ["Zr", 0.6194, 0.9197, 0.3814], ["Al", 0.1203, 0.7135, 0.4666], ["O", 0.4483, 0.1344, 0.065], ["O", 0.1219, 0.945, 0.6852], ["O", 0.0074, 0.6162, 0.4049], ["Al", 0.7058, 0.7261, 0.9104], ["Al", 0.2794, 0.9507, 0.7814], ["O", 0.2786, 0.6873, 0.4482], ["Al", 0.9448, 0.8399, 0.0908], ["O", 0.5082, 0.056, 0.4714], ["O", 0.6386, 0.8496, 0.568], ["Al", 0.9658, 0.2937, 0.8666], ["O", 0.4211, 0.9479, 0.9116], ["O", 0.8811, 0.4348, 0.8541], ["O", 0.4853, 0.6057, 0.5404], ["O", 0.22, 0.2569, 0.6391], ["Zr", 0.3885, 0.4669, 0.8547], ["Al", 0.4159, 0.638, 0.3898], ["O", 0.0575, 0.5691, 0.051], ["O", 0.133, 0.3045, 0.8701], ["O", 0.7668, 0.4516, 0.6119], ["O", 0.405, 0.6575, 0.8307], ["O", 0.1371, 0.4307, 0.2351], ["O", 0.0353, 0.665, 0.8316], ["Al", 0.0967, 0.0025, 0.5381], ["Al", 0.337, 0.1809, 0.2018], ["O", 0.6815, 0.7978, 0.2454], ["O", 0.8308, 0.7532, 0.0122], ["O", 0.3514, 0.0917, 0.726], ["O", 0.8834, 0.4808, 0.2206], ["O", 0.5416, 0.454, 0.7383], ["Al", 0.4699, 0.7835, 0.9202], ["O", 0.1792, 0.4352, 0.4543], ["Al", 0.9185, 0.4831, 0.0537], ["Al", 0.8064, 0.8559, 0.5925], ["O", 0.9206, 0.2384, 0.7103], ["Al", 0.0288, 0.4764, 0.3418], ["O", 0.103, 0.8351, 0.0624], ["Al", 0.8055, 0.3301, 0.261], ["O", 0.3336, 0.3369, 0.1472], ["O", 0.7244, 0.1817, 0.5684], ["O", 0.2783, 0.0217, 0.1585], ["O", 0.9303, 0.9906, 0.0454], ["Zr", 0.3582, 0.1451, 0.5395], ["O", 0.5915, 0.0421, 0.7508], ["O", 0.8822, 0.1974, 0.1973], ["Zr", 0.7643, 0.6519, 0.18], ["O", 0.9517, 0.3346, 0.3784], ["O", 0.8752, 0.1663, 0.9105], ["O", 0.9196, 0.7739, 0.231], ["O", 0.6228, 0.5513, 0.2395], ["Zr", 0.9038, 0.5672, 0.7192], ["O", 0.2805, 0.4964, 0.6948], ["O", 0.2391, 0.0282, 0.479], ["Al", 0.239, 0.2044, 0.795], ["O", 0.0053, 0.1281, 0.4859], ["O", 0.4969, 0.294, 0.5165], ["Al", 0.1669, 0.4047, 0.6076], ["O", 0.152, 0.6996, 0.6256], ["O", 0.8371, 0.966, 0.7069], ["O", 0.3784, 0.7909, 0.0622], ["Zr", 0.77, 0.1221, 0.7441], ["O", 0.7376, 0.6106, 0.8021], ["O", 0.0202, 0.0021, 0.268], ["Zr", 0.0481, 0.1742, 0.3094], ["O", 0.6732, 0.0856, 0.0351]]}, "run_times": ["r²SCAN and HSE06 on the channel's crystal in our DFT code (8 atoms): 44 s on 16 vCPUs (Intel Xeon).", "melt, quench and vibrations of the glass with PET-MAD, 6 runs (108 atoms): 985 to 3,198 s each on 4 vCPUs (AMD EPYC, Intel Xeon).", "r²SCAN relaxation of the glass in our DFT code, 6 runs (108 atoms): 69 to 282 s each on 16 vCPUs (AMD EPYC, Intel Xeon).", "levels of the glass in our DFT code, once with HSE06 and twice with dielectric-dependent PBE0, 6 runs (108 atoms): 236 to 320 s each on 16 vCPUs (AMD EPYC).", "melt and quench of the insulator on the channel with PET-MAD, 10 runs (239 atoms): 678 to 1,174 s each on 16 vCPUs (AMD EPYC, Intel Xeon).", "r²SCAN relaxation of the stack in our DFT code, 10 runs (239 atoms): 164 to 613 s each on 16 vCPUs (AMD EPYC, Intel Xeon)."]}